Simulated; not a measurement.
{"formula": "CaBiO(CO3)F", "space_group": "Pcca", "property": "lattice thermal conductivity", "of": {"temperature_K": 300}, "method": {"name": "harmonic phonons by finite displacements in r²SCAN", "program": "Our DFT code for the forces and phonopy 4.13 for the interpolation, with our own scripts for the force constants and sums", "known_error": "In our tests of r²SCAN, 11 of 136 crystals with a measured structure had an imaginary mode, and in 7 crystals whose lowest mode was at 20i to 73i cm⁻¹, VASP's lay within 9 cm⁻¹ of it."}, "notes": ["The vibrations are calculated without spin–orbit coupling, which can shift them with such heavy atoms.", "The remaining notes are on the crystal's structure and ground state.", "With spin–orbit coupling a gap in r²SCAN is usually too narrow, so it needn't be nearer the real one than the gap without."], "caution": "Some of these results are doubtful; see the notes after them.", "structure": {"cell": {"a": 5.354, "b": 13.591, "c": 5.359}, "sites": [["Ca", "4c", 0, 0.4006, 0.25], ["Bi", "4c", 0, 0.0945, 0.25], ["C", "4c", 0, 0.7439, 0.25], ["O", "4c", 0, 0.8406, 0.25], ["O", "4d", 0.25, 0, 0.0027], ["O", "8f", 0.1482, 0.3007, 0.8973], ["F", "4e", 0.25, 0.5, 0.0125]], "relaxed_in": "r²SCAN", "starting_structure": "a measured one from the Crystallography Open Database"}, "values": {"conductivity_W_per_m_K": null}, "ground_state": {"method": "r²SCAN", "program": "our DFT code", "energy_above_hull_meV_per_atom": 0, "magnetic_order": "none"}, "notes_on_the_results": {"notes": ["No conductivity was calculated, since the Boltzmann equation needs every phonon to be real.", "There are imaginary modes at 2 of the 8 wavevectors that were calculated. The lowest calculated mode is 50i cm⁻¹ at Γ. It has 47% of its kinetic energy on O and 42% on Bi. O moves furthest. So the crystal would distort at 0 K, unless zero-point motion prevents it. Heat can make such a structure stable, which harmonic phonons can't show.", "The remaining notes are on the crystal's structure and ground state.", "Without spin–orbit coupling, a wide gap in r²SCAN of an oxide of Bi is typically within about 10% of the measured edge of absorption."]}, "run_times": {"this_property": ["Our DFT code, r²SCAN single point (32 atoms, 64 k-points): 48 s on 4 vCPUs (AMD EPYC).", "Our DFT code, r²SCAN single point, 119 runs: from 15 s (32 atoms, 64 k-points) to 99 s (64 atoms, 32 k-points) on 16 vCPUs (AMD EPYC), summing to 1.8 h.", "Our DFT code, r²SCAN DFPT permittivity and Born charges with their ground state (32 atoms, 36 k-points, further k-points of its own for the field's response): 50 s on 16 vCPUs (AMD EPYC).", "phonopy, phonon spectrum and thermal properties from given force constants (32 atoms): 16 s on 4 vCPUs (Intel Xeon).", "phonopy, phonon density of states from given force constants (32 atoms): 2 s on 4 vCPUs (Intel Xeon).", "Together these used 30 vCPU-hours."]}}